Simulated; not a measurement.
{"formula": "MgIn2F8", "space_group": "C2/m", "property": "Bader charges", "method": {"name": "r²SCAN, with Bader's analysis of the density", "program": "our DFT code", "known_error": "In our tests on over 100 crystals, our DFT code's and VASP's mean charges of an element differed by 0.01 e in the median, and by about 0.3 e at most, in perchlorates, where our DFT code's match a calculation with all the electrons."}, "notes": ["Sites are numbered by element in the order of the structure's list, and are given only where an element's atoms differ by 0.05 e or more.", "A Bader charge is not an oxidation state: in a salt it's usually smaller, and in an alloy it also counts how the atoms share the space.", "Our own script averages the atoms' charges, and gives any maximum of the density on a bond between two like atoms of a non-metal or metalloid to those atoms.", "The remaining notes are on the crystal's structure and ground state.", "The gap of a halide in r²SCAN is typically 25 to 35% too narrow, by our tests."], "structure": {"cell": {"a": 8.786, "b": 6.647, "c": 4.844, "beta": 106.1}, "sites": [["Mg", "2a", 0, 0, 0], ["In", "4i", 0.3212, 0, 0.5779], ["F", "4i", 0.1472, 0, 0.7768], ["F", "4i", 0.4294, 0, 0.2357], ["F", "8j", 0.1439, 0.1943, 0.2746]], "relaxed_in": "r²SCAN", "starting_structure": "a calculated one from the Alexandria database"}, "values": {"mean_charges_e": {"Mg": 1.8, "In": 2.24, "F": -0.78}, "charges_of_unlike_sites_e": {"F1": -0.8, "F2": -0.75, "F3": -0.8}, "mean_basin_volumes_Å3": {"Mg": 4.5, "In": 10.8, "F": 13.7}}, "ground_state": {"method": "r²SCAN", "program": "our DFT code", "energy_above_hull_meV_per_atom": 22, "magnetic_order": "none"}, "run_times": {"this_property": ["Our DFT code, r²SCAN single point with Bader charges (11 atoms, 288 k-points): 11 s on 4 vCPUs (AMD EPYC)."]}}